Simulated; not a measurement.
{"formula": "BaSm2PtO5", "space_group": "P4/mbm", "property": "point defect", "of": {"defect": "Pt on Sm's site"}, "method": {"name": "HSE06 supercell at one k-point, with the atoms held where r²SCAN left them after a search in PBEsol, and corrected for its size", "program": "VASP 6.6.1, with our DFT code for the band gap and the permittivities, and pydefect 0.10.1 for the correction"}, "notes": ["Charges from +1 to −3 were calculated, in a supercell of 72 atoms whose images lie 11.1 Å apart. There, at one mean-value k-point, away from Γ, VASP relaxed 20 defect structures with PBEsol, and then, with r²SCAN, the best at each charge that the defect held. A relaxation stops, often at its first step in the second functional, once it is predicted to gain under 4 meV more in the first or 8 meV in the second, and that gain is counted. One that runs out of steps may have up to 50 meV left. The size correction (after Kumagai and Oba) uses a static permittivity of 23 to 24 by axis.", "Where Pt has a partly filled d or f shell, its levels are less sure, since its structures and spins come from semilocal functionals, and a hybrid too can misplace such a shell.", "Only the nearest neighbours are listed, so longer bonds may be left out.", "In such a compound of Pt, HSE06's gap may be too wide as well as too narrow, and the levels' depths err with it.", "The remaining notes are on the crystal's structure and ground state.", "Sm is calculated as trivalent, with its 4f electrons held in the core, so their moment and levels are left out. Its PAW file is pslibrary's, regenerated with an added f projector that was set by agreement with VASP.", "Sm's empty 4f level may really lie below the conduction band, and narrow the gap.", "The gap in r²SCAN is usually too narrow, unless a real 4f level lies inside it.", "With spin–orbit coupling a gap in r²SCAN is usually too narrow, so it needn't be nearer the real one than the gap without.", "The ground state's values with spin–orbit coupling are our DFT code's without it, plus the changes that VASP finds in r²SCAN, since our DFT code can't add it with our PAW files that hold 4f electrons in the core."], "caution": "The crystal's structure or ground state is in some doubt; see the notes after the results.", "structure": {"cell": {"a": 6.683, "c": 5.915}, "sites": [["Ba", "2a", 0, 0, 0], ["Sm", "4h", 0.1734, 0.6734, 0.5], ["Pt", "2d", 0, 0.5, 0], ["O", "2b", 0, 0, 0.5], ["O", "8k", 0.3603, 0.8603, 0.256]], "relaxed_in": "r²SCAN", "starting_structure": "a measured one from the Crystallography Open Database"}, "values": {"host_band_gap_eV": 3.9, "stable_charges": [1, -1, -2, -3], "transition_levels": [{"charges": "+1/-1", "above_valence_band_eV": 1.02, "below_conduction_band_eV": 2.88}, {"charges": "-1/-2", "above_valence_band_eV": 2.25, "below_conduction_band_eV": 1.64}, {"charges": "-2/-3", "above_valence_band_eV": 2.53, "below_conduction_band_eV": 1.37}]}, "ground_state": {"method": "r²SCAN", "program": "our DFT code", "energy_above_hull_meV_per_atom": 0, "magnetic_order_without_4f_moments": "none"}, "notes_on_the_results": {"notes": ["VASP then ran HSE06 on five of the defect's structures and on the perfect cell, with the atoms held. Those are the states that were stable in r²SCAN or might become so, with any other spin that lay lowest in PBEsol but that neither of the two could hold, and the hybrid hasn't tested any other charge. The valence-band top is the perfect cell's highest level, moved by r²SCAN's step from its k-point to the true top, and the gap of 3.9 eV is HSE06's by our DFT code. These values leave out spin–orbit coupling, which narrows the ground state's gap by 0.14 eV. The 4f electrons of Sm are held in the core, so any band edge, level or trapping that they would bring is left out.", "As the Fermi level rises through the gap, the defect's charge goes from +1 to −1, then −2, then −3. (+1/−1) lies 1.02 eV above the valence-band top and 2.88 eV below the conduction-band bottom. It takes more than one electron at once (negative U), and there the charge 0 lies 0.11 eV higher. (−1/−2) lies 2.25 eV above the valence-band top and 1.64 eV below the conduction-band bottom. (−2/−3) lies 2.53 eV above the valence-band top and 1.37 eV below the conduction-band bottom.", "Counting from the valence-band top, the study from r²SCAN's energies, in the same gap, has (+1/−1) at 1.25 eV; (−1/−2) at 2.23 eV; (−2/−3) at 2.58 eV.", "At a charge of −1, it has 4 O at 2.05 to 2.19 Å, where Sm had 8 O at 2.28 to 2.55 Å (of which 4 O are now 3.13 to 3.60 Å away), and lies 1.0 Å off the site. At a charge of −2, with one unpaired electron and 61% of the atoms' spin on one Pt, it has 3 O at 2.04 to 2.28 Å, where Sm had 8 O at 2.28 to 2.55 Å (of which 5 O are now 2.99 to 3.89 Å away), and lies 1.3 Å off the site. At a charge of −3, it has 2 O at 1.99 to 2.10 Å, where Sm had 8 O at 2.28 to 2.55 Å (of which 6 O are now 2.77 to 3.92 Å away), and lies 1.3 Å off the site. At a charge of +1, it has 5 O at 1.98 to 2.09 Å, where Sm had 8 O at 2.28 to 2.55 Å (of which 3 O are now 2.76 to 3.23 Å away), and lies 0.5 Å off the site.", "The remaining notes are on the crystal's structure and ground state.", "The ground state's band edges weren't searched for again with spin–orbit coupling, so its gap with that may be too wide."], "on_the_method": {"known_error": "This sort of defect wasn't checked systematically, but donors' levels deeper than 0.1 eV were 0.3 eV from measured ones on average, and anion vacancies' 0.5 eV."}}, "run_times": {"this_property": ["Our DFT code, r²SCAN single point (18 atoms, 36 k-points): 8 s on 4 vCPUs (AMD EPYC).", "Our DFT code, HSE06 single point with band energies (18 atoms, 36 k-points, bands at 3 k-points): 2.1 min on 16 vCPUs (AMD EPYC).", "Our DFT code, r²SCAN single point with band energies (18 atoms, 5×5×5 k-mesh, bands at 4 k-points): 15 s on 4 vCPUs (AMD EPYC).", "Our DFT code, r²SCAN DFPT Γ-point phonons, permittivity and Born charges with their ground state (18 atoms, 36 k-points, 128-point k-mesh for the field's response in a reduced basis): 4.1 min on 16 vCPUs (AMD EPYC).", "pydefect, finite-size charge corrections, 24 runs: 2 s each on 4 vCPUs (Intel Xeon), summing to 48 s.", "Its runs, timed or not, include those on the perfect crystal, and the semilocal search for the defect's structures."]}}